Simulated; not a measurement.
{"formula": "Li4CoFe3(PO4)4", "space_group": "Pm", "property": "magnetic ordering temperature, exchange couplings and magnons", "method": {"name": "r²SCAN+U (U = 2.3 eV on Co and 2.5 eV on Fe) fit to collinear orders' energies, with a classical Monte Carlo", "program": "The DFT code and UppASD 6.0.2", "known_error": "On oxides and fluorides with a U it was mostly too low, and came within a quarter of the measured ordering temperature for 7 of 9 in our first test but only 1 of 11 in a second, where it gave 0.1 to 2 times the measured one, and it was far too high for a ferromagnetic iodide."}, "notes": ["The couplings are from the energies of collinear orders, with the relaxed crystal held. 22 runs were made, in cells of up to 56 atoms. The k-meshes have 16 to 36 points.", "In a ferrimagnet the Curie–Weiss temperature describes only the susceptibility far above the transition, and says little about the transition itself.", "The Curie–Weiss temperature is much rougher than an ordering temperature, and can have the wrong sign where couplings compete.", "A coupling's neighbours are the number of such pairs that an atom of its first site has, on average.", "With a U the couplings and magnons may still be too strong. Classical spins order too low, which can hide that in the temperature.", "An element's sites are numbered as they come in the structure.", "The remaining notes are on the crystal's structure and ground state.", "In our tests on oxides, the gap in r²SCAN with a U missed measured ones by 0.5 eV on average, and was about as often too wide as too narrow.", "r²SCAN+U can choose the wrong magnetic order, or give one to a crystal that really has none."], "values": {"curie_temperature_K": 29, "mean_field_temperature_K": 44, "curie_weiss_temperature_K": -45, "model_keeps_the_order": true, "magnon_bandwidth_meV": 6.8, "mean_spins_with_what_they_induce_μB": {"Co": 3.0, "Fe1": 4.0, "Fe2": 4.0, "Fe3": 4.0}, "chief_couplings": [{"pair": "Co–Fe2", "distance_Å": 3.83, "neighbours": 2, "spins": "opposed", "J_meV": -2.97}, {"pair": "Co–Fe2", "distance_Å": 3.88, "neighbours": 2, "spins": "opposed", "J_meV": -0.68}, {"pair": "Fe1–Fe3", "distance_Å": 3.86, "neighbours": 2, "spins": "opposed", "J_meV": -2.55}, {"pair": "Fe1–Fe3", "distance_Å": 3.86, "neighbours": 2, "spins": "opposed", "J_meV": -2.53}, {"pair": "Co–Co", "distance_Å": 4.69, "neighbours": 2, "spins": "parallel", "J_meV": 0.07}, {"pair": "Fe1–Fe1", "distance_Å": 4.69, "neighbours": 2, "spins": "parallel", "J_meV": -0.09}, {"pair": "Fe2–Fe2", "distance_Å": 4.69, "neighbours": 2, "spins": "parallel", "J_meV": -0.15}, {"pair": "Fe3–Fe3", "distance_Å": 4.69, "neighbours": 2, "spins": "parallel", "J_meV": -0.1}, {"pair": "Co–Fe3", "distance_Å": 5.39, "neighbours": 2, "spins": "opposed", "J_meV": -1.3}, {"pair": "Fe1–Fe2", "distance_Å": 5.42, "neighbours": 2, "spins": "opposed", "J_meV": -1.24}, {"pair": "Fe2–Fe3", "distance_Å": 5.53, "neighbours": 1, "spins": "parallel", "J_meV": -0.11}, {"pair": "Fe2–Fe3", "distance_Å": 5.56, "neighbours": 1, "spins": "parallel", "J_meV": 0.09}, {"pair": "Fe2–Fe3", "distance_Å": 5.75, "neighbours": 1, "spins": "parallel", "J_meV": -0.14}, {"pair": "Co–Fe1", "distance_Å": 5.55, "neighbours": 1, "spins": "parallel", "J_meV": -0.06}, {"pair": "Co–Fe1", "distance_Å": 5.57, "neighbours": 1, "spins": "parallel", "J_meV": 0.17}, {"pair": "Co–Fe1", "distance_Å": 5.73, "neighbours": 1, "spins": "parallel", "J_meV": -0.08}]}, "structure": {"cell": {"a": 4.692, "b": 5.99, "c": 10.281, "beta": 90.09}, "sites": [["Li", "2c", 0, 0.2509, 0], ["Li", "2c", 0.4988, 0.2507, 0.4963], ["Co", "1a", 0.5197, 0, 0.2162], ["Fe", "1a", 0.9708, 0, 0.7178], ["Fe", "1b", 0.0284, 0.5, 0.2789], ["Fe", "1b", 0.4716, 0.5, 0.7804], ["P", "1a", 0.0811, 0, 0.4029], ["P", "1a", 0.4166, 0, 0.9063], ["P", "1b", 0.5847, 0.5, 0.0933], ["P", "1b", 0.9158, 0.5, 0.592], ["O", "1a", 0.2056, 0, 0.5415], ["O", "1a", 0.2902, 0, 0.0447], ["O", "1a", 0.7411, 0, 0.905], ["O", "1a", 0.7568, 0, 0.3992], ["O", "1b", 0.2405, 0.5, 0.5933], ["O", "1b", 0.26, 0.5, 0.0935], ["O", "1b", 0.7116, 0.5, 0.9549], ["O", "1b", 0.7889, 0.5, 0.4538], ["O", "2c", 0.2175, 0.2034, 0.3317], ["O", "2c", 0.2832, 0.2041, 0.8347], ["O", "2c", 0.7176, 0.2948, 0.1644], ["O", "2c", 0.7829, 0.2957, 0.6635]], "relaxed_in": "r²SCAN+U (U = 2.3 eV on Co and 2.5 eV on Fe)", "starting_structure": "a calculated one from the Materials Project"}, "ground_state": {"method": "r²SCAN+U", "program": "dft", "energy_above_hull_meV_per_atom": 1, "magnetic_order": "ferrimagnetic"}, "notes_on_the_results": {"notes": ["They are fitted to E = −Σ J e·e over pairs of unit vectors, so a positive J favours parallel spins. There are 16 couplings, out to 5.7 Å, which take in those of longer bonds. The fit misses the energies by 0.00 meV per spin, where those energies span 11 meV per spin.", "All of one atom's couplings add up to: Co +10.1, Fe1 +12.5, Fe2 +9.33, Fe3 +12.4 meV. In such a sum each counts as positive where it favours this order. In the model, parallel spins lie 11 meV per spin above this order, with the structure held.", "In the model this order is stable against every small turn, so no spiral, canting or other order lies lower.", "The magnons are from linear spin-wave theory without anisotropy, and the long waves' energy doesn't go as the square of their wavevector, so no stiffness is given for them.", "With the same couplings, quantum spins that all had one S would have mean-field and Curie–Weiss temperatures (S + 1)/S times as large as these classical ones. But the model's moments differ in size, and if the real spins do too, no such factor holds."]}, "run_times": {"this_property": ["r²SCAN+U single point, 22 runs (spin-polarised): from 12 s (28 atoms, 36 k-points) to 37 s (56 atoms, 18 k-points) on 16 vCPUs, summing to 9.0 min.", "UppASD, classical Heisenberg Monte Carlo temperature scan with the model's ground state and spin waves (4 spins and 22 couplings per cell, supercells of some thousands of spins): 17 s on 16 vCPUs (Intel Xeon).", "Together these used 2.5 vCPU-hours."]}}